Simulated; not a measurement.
{"subject": "Diffusion of one In adatom on Cu(111)", "series": ["Adatoms on Cu(111), in which the adatom changes", "In adatoms on metals' close-packed faces, in which the substrate's metal changes"], "substrate": "The cell has Cu₆₄ and one adatom, in 10.07 × 10.07 Å at 60°, and is 21.7 Å high. It was cut from the fcc crystal (a = 3.561 Å in r²SCAN+rVV10), with close-packed rows along x, and its lowest 32 atoms are held. The clean slab was relaxed in each semilocal method, also from one random shake, which found nothing lower by over 0.02 eV. No other reconstruction was tried, whatever the real face does.", "method": {"r²SCAN+rVV10": "Plane-wave PAW in the DFT code, with a cutoff of 450 eV (the middle of a smooth one), 3 × 3 k-points centred on Γ, Gaussian smearing of 0.15 eV extrapolated to zero, and a dipole correction. Sites and saddles were run without spin, unless a test of each found a lower magnetic state. Each site and saddle is converged to 0.03 eV/Å on DFT's own forces, and each saddle's DFT curvature along its path is negative or nearly zero, unless a doubt says otherwise. Forces had an SCF tolerance of 1e-6 eV an atom, which is looser than the default. Each energy had the default, and the program's search for lower electronic states.", "PBEsol": "Converged in the same way at its own lattice constant (+0.1%), with a cutoff of 420 eV. Its points began at r²SCAN+rVV10's, and it had no search of its own for other sites or paths.", "RPBE": "Converged in the same way at its own lattice constant (+3.2%), with a cutoff of 420 eV. Its points began at r²SCAN+rVV10's, and it had no search of its own for other sites or paths.", "search": "The learned potential PET-MAD-S v1.6.0 and then PET-OMat-S v1.0.0, corrected to this case's 11 r²SCAN+rVV10 points, proposed the structures. From 6 unlike places it found 2 sites and traced 1 path between sites, and 4 exchanges with one surface atom, of which DFT followed the lowest if it came within about 0.6 eV of the hops. Every energy here is DFT's, but which sites a saddle joins, and the stability of each point in other directions, rest on that corrected potential. An exchange that DFT didn't follow can still end far below the adatom's lowest site.", "left_out": "The energies have no zero-point or thermal part, and no spin–orbit coupling. The cell is neutral, and the surface has no defects but those named."}, "known_errors": ["Against 87 measured barriers on flat faces, mostly of metals, r²SCAN+rVV10's median error is 26% (0.08 eV), more often too high than too low, which misses our mark of 20%. Between cases that share an adatom or a substrate and differ by over 0.1 eV, it has the right order in 169 of 186 pairs, with a mean error of 47% of the mean difference. The measurements have errors too, and those of different laboratories sometimes differ severalfold. On the 67 that all three have, the median errors are 25% in r²SCAN+rVV10, 26% in PBEsol and 19% in RPBE.", "Against 26 measured adsorption energies of metal atoms, nearly all on metals, r²SCAN+rVV10's median error is 26% (0.53 eV; always guessing the measured median gives 15%), and it binds too strongly in 21. That misses our mark of 10%.", "A harder search from other starts, begun on another potential, was made for 24 random cases of this sort. It changed none of 31 barriers by over 0.03 eV, and 2 more had a value in only one of the searches. Rearranged structures are only met by chance, and it met one over 0.1 eV below the usual search's lowest in 1 of those cases. In one its lowest site was 1.6 eV (20%) higher.", "In 15 random cases on flat metals, two more layers with a finer k-mesh and more vacuum changed barriers by a mean of 0.01 eV (2% of their mean size) and at most 0.03 eV, and adsorption energies by a mean of 0.04 eV (1% or less of their mean size) and at most 0.14 eV. In 1 case the larger cell gave no barrier. In one more the two cells' lowest sites were unlike structures, 2.8 eV apart.", "In 11 random cases on flat metals, a wider cell changed barriers by a mean of 0.01 eV (3% of their mean size) and at most 0.07 eV, and adsorption energies by a mean of 0.04 eV (1% of their mean size) and at most 0.11 eV. In one more the two cells' lowest sites were unlike structures, 1.1 eV apart."], "meanings": "An adsorption energy is from the clean slab and the free atom, and is negative where the atom binds. A barrier for hopping is the highest saddle on the lowest route that was found from the adatom's lowest site to a copy of it, less that site's energy. A structure counts as rearranged, and not as a site, if an atom of the slab has left its place, or if the adatom lies over 2 Å below where it would touch the slab from above (by covalent radii).", "energies_eV": {"barrier for hopping, in the easiest direction": {"r²SCAN+rVV10": 0.031, "PBEsol": 0.031, "RPBE": 0.021}, "adsorption energy": {"r²SCAN+rVV10": -2.927, "PBEsol": -2.911, "RPBE": -2.17}}, "agreement_between_methods": ["The barrier for hopping spans 0.010 eV among these 3 methods, or 36% of their mean size.", "The adsorption energy spans 0.757 eV among these 3 methods, or 28% of their mean size.", "They agree on the sign of each energy that more than one of them gives."], "rates_per_second": {"about": "At 25, 100, 250 and 400 °C, for crossing one copy of that saddle from the site that its barrier counts from, by transition-state theory with no tunnelling or recrossing. Every method takes r²SCAN+rVV10's prefactors, which treat the adatom alone, on a held slab, as a quantum harmonic oscillator. The prefactors haven't been checked against measurements, and an error of 0.1 eV in a barrier changes a rate 49-fold at 25 °C and 5.6-fold at 400 °C.", "hopping, in the easiest direction": {"prefactor": "8.2e11, 8.2e11, 8.2e11, 8.2e11 (from vibrations of 1.0, 1.1 and 3.0 THz at the site, and 1.4 and 3.0 THz across the saddle)", "note": "The barrier is under 3 kT from 25 °C in r²SCAN+rVV10, PBEsol and RPBE. The motion is then no longer by separate hops, and the rate is only a scale.", "r²SCAN+rVV10": "2.4e11, 3.1e11, 4.1e11, 4.8e11", "PBEsol": "2.4e11, 3.1e11, 4.1e11, 4.8e11", "RPBE": "3.6e11, 4.3e11, 5.1e11, 5.7e11", "fastest_over_slowest": "1.5, 1.4, 1.2, 1.2"}}, "routes_in_r²SCAN+rVV10": {"barrier for hopping, in the easiest direction": "Routes of this height span the whole plane. On the corrected potential one of them has 2 moves, of 1.5 and 1.4 Å, and advances by (-1.3, -2.2) Å."}, "sites_and_saddles_in_r²SCAN+rVV10": {"lowest site": {"place": "an fcc hollow (above no atom of the second layer)", "nearest_neighbours_A": "3 Cu at 2.69", "height_over_the_clean_slab's_outermost_atom_A": 2.24, "most_displaced_atom_of_the_slab": "Cu, by 0.03 Å", "adatom's_Bader_charge_e": 0.41, "adatom's_Hirshfeld_moment_muB": 0.0, "change_in_the_work_function_eV": -0.44, "atoms_around_the_adatom_A": "In 0.00 0.00 0.00; Cu 1.27 -0.73 -2.25; Cu -1.29 -0.73 -2.25; Cu -0.01 1.48 -2.25; Cu -0.01 -2.90 -2.22; Cu 2.50 1.46 -2.22; Cu -2.53 1.46 -2.22"}, "saddle of the hop": {"energy_over_the_lowest_site_eV": 0.031, "place": "a bridge", "nearest_neighbours_A": "2 Cu at 2.63, 1 Cu at 3.06", "height_over_the_clean_slab's_outermost_atom_A": 2.25, "most_displaced_atom_of_the_slab": "Cu, by 0.05 Å", "adatom's_Bader_charge_e": 0.41, "adatom's_Hirshfeld_moment_muB": 0.0, "change_in_the_work_function_eV": -0.44, "adatom's_rough_share_of_the_motion_along_the_path": 0.99, "atoms_around_the_adatom_A": "In 0.00 0.00 0.00; Cu 0.58 -1.15 -2.29; Cu -0.71 1.09 -2.29; Cu 1.82 1.05 -2.22; Cu -1.94 -1.12 -2.23; Cu 3.09 -1.13 -2.25; Cu 0.57 3.24 -2.25; Cu -0.69 -3.31 -2.25; Cu -3.22 1.06 -2.25"}, "other site 1": {"energy_over_the_lowest_site_eV": 0.016, "place": "an hcp hollow (above an atom of the second layer)", "nearest_neighbours_A": "1 Cu at 2.69, 2 Cu at 2.70", "height_over_the_clean_slab's_outermost_atom_A": 2.25, "most_displaced_atom_of_the_slab": "Cu, by 0.03 Å", "adatom's_Bader_charge_e": 0.41, "adatom's_Hirshfeld_moment_muB": 0.0, "change_in_the_work_function_eV": -0.44, "atoms_around_the_adatom_A": "In 0.00 0.00 0.00; Cu 0.00 -1.46 -2.26; Cu 1.27 0.75 -2.26; Cu -1.28 0.75 -2.26; Cu 2.52 -1.44 -2.24; Cu -2.52 -1.44 -2.24; Cu 0.00 2.92 -2.24"}}, "clean_surface": {"work_function_eV": {"r²SCAN+rVV10": 4.93, "PBEsol": 4.93, "RPBE": 4.6}, "top_layer's_d_band_centre_from_the_Fermi_level_eV": {"r²SCAN+rVV10": {"Cu": -2.63}}}, "free_atom": {"moment_muB": {"r²SCAN+rVV10": 1.0, "PBEsol": 1.0, "RPBE": 1.0}}, "run_times": ["r²SCAN+rVV10 relaxation of a bulk metal in the DFT code (1 atoms): 8 s on 8 vCPUs (AMD EPYC).", "r²SCAN+rVV10 relaxation of a clean slab (64 atoms): 268 s on 16 vCPUs (AMD EPYC).", "search for sites and paths on the learned potential PET-MAD-S v1.6.0 (65 atoms): 151 s on 8 vCPUs (AMD EPYC).", "r²SCAN+rVV10 single points that steer the search in the DFT code, 2 runs (65 atoms): 97 to 139 s each on 16 vCPUs (AMD EPYC, Intel Xeon).", "search for sites and paths on the learned potential PET-OMat-S v1.0.0, corrected to the DFT points so far, 3 runs (65 atoms): 56 to 169 s each on 8 vCPUs (AMD EPYC, Intel Xeon).", "r²SCAN+rVV10 points that settle a minimum, and its search for lower states, in the DFT code, 3 runs (65 atoms): 362 to 540 s each on 16 vCPUs (AMD EPYC).", "r²SCAN+rVV10 points that settle a saddle, and its search for lower states, in the DFT code (65 atoms): 473 s on 16 vCPUs (Intel Xeon).", "r²SCAN+rVV10 single point of a clean slab, with the search for lower states, in the DFT code (64 atoms): 239 s on 16 vCPUs (AMD EPYC).", "r²SCAN+rVV10 states of a free atom in the DFT code (1 atoms): 169 s on 8 vCPUs (AMD EPYC).", "r²SCAN+rVV10 single points for the adatom's vibrations in the DFT code, 2 runs (65 atoms): 144 to 339 s each on 16 vCPUs (AMD EPYC).", "PBEsol relaxation of a bulk metal in the DFT code (1 atoms): 7 s on 8 vCPUs (AMD EPYC).", "PBEsol relaxation of a clean slab, 2 runs (64 atoms): 11 to 136 s each on 16 vCPUs (AMD EPYC).", "PBEsol single point of a clean slab, with the search for lower states, in the DFT code (64 atoms): 141 s on 16 vCPUs (AMD EPYC).", "PBEsol states of a free atom in the DFT code (1 atoms): 49 s on 8 vCPUs (AMD EPYC).", "PBEsol points that settle a minimum, and its search for lower states, in the DFT code, 2 runs (65 atoms): 160 to 457 s each on 16 vCPUs (AMD EPYC, Intel Xeon).", "PBEsol points that settle a saddle, and its search for lower states, in the DFT code (65 atoms): 251 s on 16 vCPUs (AMD EPYC).", "RPBE relaxation of a bulk metal in the DFT code (1 atoms): 6 s on 8 vCPUs (AMD EPYC).", "RPBE relaxation of a clean slab, 2 runs (64 atoms): 14 to 157 s each on 16 vCPUs (AMD EPYC).", "RPBE single point of a clean slab, with the search for lower states, in the DFT code (64 atoms): 157 s on 16 vCPUs (AMD EPYC).", "RPBE states of a free atom in the DFT code (1 atoms): 86 s on 8 vCPUs (AMD EPYC).", "RPBE points that settle a minimum, and its search for lower states, in the DFT code, 2 runs (65 atoms): 161 to 234 s each on 16 vCPUs (AMD EPYC).", "RPBE points that settle a saddle, and its search for lower states, in the DFT code (65 atoms): 312 s on 16 vCPUs (Intel Xeon)."]}